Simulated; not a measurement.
{"formula": "C20H18Br4Cl2I2N2O2", "space_group": "P-1", "property": "effective masses", "method": {"name": "r²SCAN+rVV10 without spin–orbit coupling or phonons, as the bare bands' conductivity masses, averaged over each edge's carriers at 300 K", "program": "The DFT code and BoltzTraP2 26.3.1"}, "notes": ["A carrier's mass is the harmonic mean over directions.", "The distance to the next band is the least at one k-point, among the states within 0.1 eV of the edge.", "A density-of-states mass gives the effective density of states at 300 K, and can lie under the conductivity mass where a band isn't parabolic.", "Spin–orbit coupling on its heavy atoms can change the masses markedly.", "The remaining notes are on the crystal's structure and ground state.", "With spin–orbit coupling a gap in r²SCAN+rVV10 is usually too narrow, so it needn't be nearer the real one than the gap without."], "caution": "The crystal's structure or ground state is in some doubt; see the notes after the results.", "structure": {"cell": {"a": 8.352, "b": 8.985, "c": 9.19, "alpha": 107.67, "beta": 93.3, "gamma": 95.72}, "sites": [["C", "2i", 0.0397, 0.3874, 0.2902], ["C", "2i", 0.1077, 0.8787, 0.7828], ["C", "2i", 0.1313, 0.203, 0.3997], ["C", "2i", 0.164, 0.5, 0.3721], ["C", "2i", 0.2405, 0.9011, 0.6832], ["C", "2i", 0.2607, 0.3108, 0.4792], ["C", "2i", 0.2762, 0.4623, 0.4681], ["C", "2i", 0.3385, 0.4221, 0.9586], ["C", "2i", 0.3936, 0.556, 0.9036], ["C", "2i", 0.4402, 0.3641, 0.0405], ["H", "2i", 0.0514, 0.5913, 0.7869], ["H", "2i", 0.052, 0.9862, 0.829], ["H", "2i", 0.1146, 0.0829, 0.402], ["H", "2i", 0.1523, 0.8403, 0.8777], ["H", "2i", 0.1749, 0.6154, 0.3562], ["H", "2i", 0.1951, 0.9313, 0.5833], ["H", "2i", 0.2997, 0.7951, 0.6443], ["H", "2i", 0.3319, 0.9963, 0.7503], ["H", "2i", 0.3751, 0.5482, 0.5328], ["O", "2i", 0.3113, 0.5911, 0.808], ["N", "2i", 0.0251, 0.2431, 0.3065], ["I", "2i", 0.2728, 0.8406, 0.2043], ["Br", "2i", 0.1228, 0.3311, 0.8938], ["Br", "2i", 0.383, 0.1846, 0.1001], ["Cl", "2i", 0.4054, 0.2509, 0.5822]], "relaxed_in": "r²SCAN+rVV10", "starting_structure": "a measured one from the Crystallography Open Database"}, "values": {"electron_mass_mₑ": 7.3, "electron_masses_by_direction_mₑ": {"at 12° from a": 4.7, "at 14° from the normal to the ac plane": 6.6, "at 9° from c": 21}, "electron_density_of_states_mass_mₑ": 5.7, "effective_density_of_conduction_states_at_300_K_per_cm3": 3.4e+20, "conduction_bottom_at": "Γ", "distance_to_the_next_conduction_band_eV": 1.09, "hole_mass_mₑ": 12, "hole_masses_by_direction_mₑ": {"at 9° from [110]": 7.9, "at 14° from [101]": 10, "at 19° from [1−1−1]": 30}, "hole_density_of_states_mass_mₑ": 13, "effective_density_of_valence_states_at_300_K_per_cm3": 1.1e+21, "valence_top_at": "Γ", "distance_to_the_next_valence_band_eV": 0.01}, "ground_state": {"method": "r²SCAN+rVV10", "program": "dft", "energy_above_hull_meV_per_atom": 277, "magnetic_order": "none"}, "notes_on_the_results": {"notes": ["The remaining notes are on the crystal's structure and ground state.", "Its volume ends 6% smaller than in the measured structure from which it began. The calculation leaves out thermal and zero-point expansion.", "In our tests on crystals of molecules, so narrow a gap in r²SCAN+rVV10 was typically 25 to 40% narrower than HSE06's, which may itself be too narrow."], "on_the_method": {"known_error": "We have no test on crystals of molecules or on bands as narrow as its electrons' and holes', whose masses depend strongly on the functional, and whose real carriers often hop as small polarons."}}, "run_times": {"this_property": ["r²SCAN+rVV10 single point with band energies, 6 runs (50 atoms, 18 k-points): from 10 s (bands at 1 k-point) to 79 s (bands at 320 k-points) on 16 vCPUs, summing to 4.0 min.", "BoltzTraP2, band interpolation and Boltzmann transport (50 atoms, 7 bands, 325 irreducible k-points): 3 s on 4 vCPUs (AMD EPYC).", "Together these used 64 vCPU-minutes."]}}